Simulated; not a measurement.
{"title": "Zn dissolved in IrO₂", "series": ["Guests in IrO₂, between the sites", "Guests in IrO₂, on the Ir site", "Guests in IrO₂, on the O site", "Zn in conducting borides, oxides and phosphides, between the sites", "Zn in conducting borides, oxides and phosphides, on a metal's site", "Zn in conducting borides, oxides and phosphides, on a non-metal's site"], "method": "Plane-wave PAW DFT in our DFT code, in a neutral periodic cell of the ideal crystal, of fixed size, at 0 K, with no zero-point energy or spin–orbit coupling. The learned potential PET-MAD-S 1.6 proposed starting structures, and gives none of the values. r²SCAN relaxed them with quicker settings: a 2×2×2 k-mesh, a smearing of 0.2 eV, coarser grids, larger cores for a host's late metals, and plane waves that fade out around 390 eV. r²SCAN's energies are single points at those structures, on a 5×5×5 mesh (interpolated from a coarser one) with that cutoff at 570 eV and a search for lower electronic and magnetic states, and are extrapolated from a smearing of 0.1 eV to none. PBEsol, RPBE and optB86b-vdW gave single points on the coarse mesh, with spin only where r²SCAN has moments and with those structures stretched to each one's own lattice, and take r²SCAN's correction for the mesh.", "definitions": "A solution energy is that of putting one guest atom in the crystal, and is positive where that costs energy. The guest comes from hexagonal close-packed Zn. A removed host atom goes to a reservoir at either of two limits. Each is where the host meets that pure element (face-centred cubic Ir; O₂ gas) or, if that comes first, where the other element's vacancies cost nothing. Each method has its own limits, which are named as in r²SCAN. These are outer bounds, which ignore antisites, the host's other compounds and any that the guest would form. A relaxation volume is by how much the defect would swell the crystal at a fixed shape (which the bulk modulus also assumes), from the cell's pressure. The strain energy is roughly what that swelling would take off the solution energy, and hasn't been taken off. A route's highest saddle includes the making of any vacancy, and so is its activation energy in equilibrium, along its easiest direction. Routes and sites that aren't listed aren't compared, and may be lower.", "known_errors": "These solution energies haven't been checked against measurements. Interstitials' barriers in compounds haven't been checked against measurements. In compounds, activation energies were on average 51% off the measured ones, and 9 of 10 were too high. That misses our mark for the values. In tests, a final mesh 1.6 times as dense moved 9 solution energies by 0.03 eV on average (0.9% of their size, and 0.06 eV at most). Cells of twice the size moved 15 solution energies by 0.05 eV on average (1.4% of their size, and 0.19 eV at most). VASP in our DFT code's place moved 9 solution energies by 0.01 eV on average (0.3% of their size, and 0.03 eV at most).", "doubts": ["Some of these results are doubtful; see the notes after them."], "host": {"name": "IrO₂", "structure": "rutile", "space_group": "P4_2/mnm (136)", "r²SCAN lattice constants, Å": [4.488, 4.488, 3.161], "r²SCAN bulk modulus, GPa": 305, "supercell": "144 sites, at least 12.69 Å from their images", "formation energy, eV per atom": {"r²SCAN": -0.95, "PBEsol": -0.88, "RPBE": -0.61, "optB86b-vdW": -0.95}, "r²SCAN mean Bader charges, e": {"Ir": 1.86, "O": -0.93}, "r²SCAN chemical potentials, in eV from the pure elements'": {"Ir-rich": {"Ir": 0.0, "O": -1.43}, "O-rich": {"Ir": -2.86, "O": 0.0}}}, "sites": {"on the Ir site": {"solution energy, eV": {"against pure Ir": {"r²SCAN": -0.86, "PBEsol": -1.0, "RPBE": -1.2, "optB86b-vdW": -1.03}, "Ir-rich": {"r²SCAN": -0.86, "PBEsol": -1.0, "RPBE": -1.2, "optB86b-vdW": -1.03}, "O-rich": {"r²SCAN": -3.72, "PBEsol": -3.65, "RPBE": -3.02, "optB86b-vdW": -3.87}}, "agreement": "r²SCAN, PBEsol, RPBE and optB86b-vdW put its value against pure Ir from -1.20 to -0.86 eV, a spread of 40% of r²SCAN's value.", "in r²SCAN": {"guest's nearest atoms' distances, Å": {"O": [2.01, 2.01, 2.04, 2.04, 2.04, 2.04]}, "guest's Bader charge, e": 1.45, "guest's Bader volume, Å³": 8.2, "guest's moment, μB": 0.0, "relaxation volume, Å³": -0.1, "those distances in the perfect crystal, Å": {"O": [1.96, 1.96, 1.99, 1.99, 1.99, 1.99]}, "guest's distance from the site, Å": 0.0, "largest move of a host atom, Å": 0.05, "strain energy of the fixed cell, eV": 0.0, "atoms around the guest (x y z from it, Å)": "O 1.42 1.42 0.00; O -1.42 -1.42 0.00; O -0.88 0.88 -1.62; O 0.88 -0.88 1.62; O -0.88 0.88 1.62; O 0.88 -0.88 -1.62; Ir 0.00 0.00 -3.14; Ir 0.00 0.00 3.14; O -3.09 1.37 0.00; O 3.09 -1.38 0.00; O -1.38 3.09 0.00; O 1.38 -3.09 0.00"}}, "on the O site": {"solution energy, eV": {"against pure O": {"r²SCAN": 4.25, "PBEsol": 4.5, "RPBE": 3.85, "optB86b-vdW": 4.43}, "Ir-rich": {"r²SCAN": 2.82, "PBEsol": 3.17, "RPBE": 2.94, "optB86b-vdW": 3.01}, "O-rich": {"r²SCAN": 4.25, "PBEsol": 4.5, "RPBE": 3.85, "optB86b-vdW": 4.43}}, "agreement": "r²SCAN, PBEsol, RPBE and optB86b-vdW put its value against pure O from 3.85 to 4.50 eV, a spread of 15% of r²SCAN's value.", "in r²SCAN": {"guest's nearest atoms' distances, Å": {"O": [1.96, 2.27, 2.27, 2.43, 2.43], "Ir": [2.33, 2.47, 2.47, 2.5]}, "guest's Bader charge, e": 0.86, "guest's Bader volume, Å³": 9.5, "guest's moment, μB": 0.0, "relaxation volume, Å³": 7.2, "those distances in the perfect crystal, Å": {"Ir": [1.96, 1.99, 1.99], "O": [2.43]}, "guest's distance from the site, Å": 1.29, "largest move of a host atom, Å": 0.15, "strain energy of the fixed cell, eV": 0.03, "atoms around the guest (x y z from it, Å)": "O -1.72 0.94 0.00; O 0.55 1.55 -1.57; O 0.55 1.55 1.58; Ir -0.36 -2.30 0.00; O -1.24 -1.36 -1.58; O -1.24 -1.36 1.59; Ir 1.94 0.08 -1.52; Ir 1.94 0.08 1.53; Ir -0.34 2.47 0.00; O 2.81 0.94 0.00; Ir -2.62 0.07 -1.60; Ir -2.62 0.07 1.60; O 1.04 -0.78 -3.13; O 1.04 -0.78 3.13; O 0.52 -3.06 -1.59; O 0.52 -3.06 1.59"}}, "added, as an interstitial": {"solution energy, eV": {"r²SCAN": 1.81, "PBEsol": 2.32, "RPBE": 2.23, "optB86b-vdW": 2.16}, "agreement": "r²SCAN, PBEsol, RPBE and optB86b-vdW put it from 1.81 to 2.32 eV, a spread of 28% of r²SCAN's value.", "in r²SCAN": {"form": "The guest lies off the sites, 1.81 Å from the nearest.", "guest's nearest atoms' distances, Å": {"O": [1.95, 1.95, 1.95, 1.95], "Ir": [2.51, 2.51, 2.52, 2.52]}, "guest's Bader charge, e": 1.27, "guest's Bader volume, Å³": 7.9, "guest's moment, μB": 0.0, "relaxation volume, Å³": 11.5, "atoms around the guest (x y z from it, Å)": "O 1.49 -0.97 0.80; O -1.49 0.97 0.80; O 0.96 1.49 -0.82; O -0.96 -1.49 -0.82; Ir -0.02 -2.38 0.81; Ir 0.02 2.38 0.81; Ir -2.37 0.02 -0.83; Ir 2.37 -0.02 -0.83; O -0.87 -1.41 2.36; O 0.87 1.41 2.36; O 1.41 -0.87 -2.38; O -1.41 0.87 -2.38; Ir -2.28 -0.01 2.38; Ir 2.28 0.01 2.38; Ir 0.01 -2.28 -2.40; Ir -0.01 2.28 -2.40; O -3.16 -0.84 0.78; O 3.16 0.84 0.78; O 0.84 -3.16 -0.80; O -0.84 3.16 -0.80", "strain energy of the fixed cell, eV": 0.08}}}, "compared": {"Ir-rich": {"lowest of these sites": {"r²SCAN": "Ir site", "PBEsol": "Ir site", "RPBE": "Ir site", "optB86b-vdW": "Ir site"}, "each route's highest saddle over the guest on its lowest site, eV": {"as an interstitial": {"r²SCAN": 2.83, "PBEsol": 3.47, "RPBE": 3.58, "optB86b-vdW": 3.34}, "by Ir vacancies": {"r²SCAN": 8.09, "PBEsol": 7.11, "RPBE": 5.88, "optB86b-vdW": 7.1}}, "lowest of these routes": {"r²SCAN": "as an interstitial", "PBEsol": "as an interstitial", "RPBE": "as an interstitial", "optB86b-vdW": "as an interstitial"}}, "O-rich": {"lowest of these sites": {"r²SCAN": "Ir site", "PBEsol": "Ir site", "RPBE": "Ir site", "optB86b-vdW": "Ir site"}, "each route's highest saddle over the guest on its lowest site, eV": {"as an interstitial": {"r²SCAN": 5.69, "PBEsol": 6.13, "RPBE": 5.4, "optB86b-vdW": 6.18}, "by Ir vacancies": {"r²SCAN": 5.23, "PBEsol": 4.46, "RPBE": 4.05, "optB86b-vdW": 4.26}}, "lowest of these routes": {"r²SCAN": "by Ir vacancies", "PBEsol": "by Ir vacancies", "RPBE": "by Ir vacancies", "optB86b-vdW": "by Ir vacancies"}}}, "notes_on_the_results": {"doubts": ["The route as an interstitial has doubts, which its own record lists.", "The route by Ir vacancies has doubts, which its own record lists."]}, "run_times": ["r²SCAN relaxation of the perfect supercell, in our DFT code (144 atoms): 59 s on 16 vCPUs (AMD EPYC).", "r²SCAN single points at the full cutoff, on the fine mesh with a search for lower electronic states, and on the coarse mesh, in our DFT code (144 atoms): 539 s on 32 vCPUs (AMD EPYC).", "single points in PBEsol, RPBE, optB86b-vdW, in our DFT code (144 atoms): 159 s on 8 vCPUs (AMD EPYC).", "relaxations of a reference crystal or molecule in each functional, in our DFT code, 8 runs (1 to 6 atoms): 8 to 46 s each on 8 vCPUs (AMD EPYC, Intel Xeon).", "a search for single sites' forms with the learned potential PET-MAD-S 1.6, which only proposes structures, 2 runs (144 atoms): 155 to 165 s each on 4 vCPUs (AMD EPYC).", "r²SCAN relaxations of one site, in our DFT code, 2 runs (144 atoms): 136 to 185 s each on 8 vCPUs (Intel Xeon 6975P-C, Intel Xeon Platinum 8488C).", "r²SCAN single points at the full cutoff, on the fine mesh with a search for lower electronic states, and on the coarse mesh, in our DFT code, 5 runs (144 to 145 atoms): 51 to 88 s each on one H100.", "single points in PBEsol, RPBE, optB86b-vdW, in our DFT code, 3 runs (144 to 145 atoms): 13 to 57 s each on one H100.", "a search for forms and paths with the learned potential PET-MAD-S 1.6, which only proposes structures (145 atoms): 1,162 s on 8 vCPUs (Intel Xeon).", "a stretch of the search for the lowest path, which is many r²SCAN relaxations and elastic bands, in our DFT code (145 atoms): 76 s on one H100."]}